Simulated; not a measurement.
{"formula": "NbCuSi2", "space_group": "P4/nmm", "property": "phonon-limited electrical resistivity", "method": {"name": "Harmonic phonons and their coupling to the electrons by linear response in r²SCAN, without spin–orbit coupling, and then the Boltzmann equation, whose result our own script scales to the converged plasma energy", "program": "dft", "known_error": "In our tests it gave 0.35 to 1.6 times the measured resistivities of 37 compounds, and typically 0.85 times."}, "notes": ["The mesh of phonons stands for a supercell 13 Å wide. The electrons' smearing of 0.4 eV, with which the phonons were calculated, can hide a weak charge-density wave. For the sums over the Fermi surface, the phonons and their coupling were interpolated onto a much denser mesh.", "The resistivity that is given without an axis is the inverse of the conductivity's mean over directions, the mean free path is a mean too, and the plasma energy a root mean square.", "In our tests on 20 superconductors, λ in r²SCAN was typically 1.5 times the value inferred from experiment."], "structure": {"origin_choice": 2, "cell": {"a": 3.575, "c": 8.738}, "sites": [["Nb", "2c", 0.25, 0.25, 0.2736], ["Cu", "2a", 0.75, 0.25, 0], ["Si", "2b", 0.75, 0.25, 0.5], ["Si", "2c", 0.25, 0.25, 0.8171]], "relaxed_in": "r²SCAN", "starting_structure": "a calculated one from the Alexandria database"}, "values": {"resistivity_300K_microohm_cm": 27, "resistivity_by_axis_300K_microohm_cm": {"a": 29, "c": 24}, "resistivity_rise_300K_percent_per_K": 0.43, "resistivity_77K_microohm_cm": 2.1, "resistivity_of_8nm_wire_along_best_of_three_axes_300K_microohm_cm": 61, "current_weighted_mean_free_path_300K_nm": 18, "drude_lifetime_300K_fs": 35, "electronic_thermal_conductivity_by_wiedemann_franz_300K_W_per_m_K": 27, "plasma_energy_eV": 2.3, "plasma_energy_by_axis_eV": {"a": 2.1, "c": 2.5}, "root_mean_square_fermi_speed_1e6_m_per_s": 0.4, "states_of_both_spins_at_fermi_level_per_eV_per_atom": 0.17, "electron_phonon_coupling_lambda": 0.13, "transport_electron_phonon_coupling": 0.14, "phonon_energy_below_which_half_of_the_transport_coupling_lies_meV": 38, "phonon_energy_below_which_half_of_the_resistivity_at_77K_lies_meV": 19}, "ground_state": {"method": "r²SCAN", "program": "dft", "energy_above_hull_meV_per_atom": 0, "magnetic_order": "none"}, "notes_on_the_results": {"notes": ["In μΩ cm, the resistivity is 1207 times the transport coupling, λ_tr, over the square of the plasma energy in eV, times 0.86 for how fully 300 K excites the phonons, and times 0.93 for the rest: the current favours the states that scatter least, and the bands change within kT of the Fermi level. The rise with temperature and the value at 77 K are by Ziman's formula, which at 77 K lay 10 to 80% above the full Boltzmann equation in our tests.", "The wire is a square one along c, the best of three directions at right angles, whose walls scatter every electron diffusely. Wires in other directions may differ: in our two tests on cubic metals, they gave up to 7% more in NiAl, and about twice as much in ReO₃.", "The mean free path isn't scaled to the converged plasma energy, and its convergence with the mesh for the Fermi surface wasn't checked. With an eighth of the points on the mesh for the Fermi surface, the resistivity comes out 2% higher, and changes by up to 3% along single directions, and the wire's differs by 1%. The full mesh's density of states is within 3% of the converged one. The phonons' own mesh wasn't refined. At q = (0, 0, 0.5), q = (0.5, 0, 0.5) and q = (0.5, 0.5, 0.5) in the reciprocal axes of the cell that is given, where a distortion would double the primitive cell, the phonons are merely interpolated, so an instability there could be missed."]}, "run_times": {"this_property": ["r²SCAN single point, 2 runs (8 atoms): 7 s (100 k-points) and 8 s (768 k-points) on 4 vCPUs (Intel Xeon).", "r²SCAN relaxation (8 atoms, 384 k-points, 3 steps): 8 s on 4 vCPUs (AMD EPYC 9R45).", "r²SCAN DFPT electron–phonon coupling with its ground state, Boltzmann resistivity and Eliashberg equations (8 atoms, 128 k-points, 16-point q-mesh, 3,456-point fine k- and q-mesh): 72 min on 16 vCPUs (Intel Xeon).", "Together these used 19 vCPU-hours."]}}